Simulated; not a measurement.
{"formula": "GaCr3S6", "space_group": "P3m1", "property": "Bader charges", "method": {"name": "r²SCAN, with Bader's analysis of the density", "program": "our DFT code", "known_error": "In our tests on over 100 crystals, our DFT code's and VASP's mean charges of an element differed by 0.01 e in the median, and by about 0.3 e at most, in perchlorates, where our DFT code's match a calculation with all the electrons."}, "notes": ["Sites are numbered by element in the order of the structure's list, and are given only where an element's atoms differ by 0.05 e or more.", "A Bader charge is not an oxidation state: in a salt it's usually smaller, and in an alloy it also counts how the atoms share the space.", "Our own script averages the atoms' charges, and gives any maximum of the density on a bond between two like atoms of a non-metal or metalloid to those atoms.", "Electrons between the atoms, as in an electride, count as an atom's unless the density has a maximum there.", "The remaining notes are on the crystal's structure and ground state.", "r²SCAN can give a metal moments that are too large, or that the real one lacks, and can choose the wrong order."], "caution": "The crystal's structure or ground state is in some doubt; see the notes after the results.", "structure": {"cell": {"a": 7.043, "c": 17.171}, "sites": [["Ga", "1a", 0, 0, 0], ["Ga", "1a", 0, 0, 0.2554], ["Ga", "1b", "1/3", "2/3", 0.3374], ["Ga", "1c", "2/3", "1/3", 0.6774], ["Cr", "1a", 0, 0, 0.625], ["Cr", "1b", "1/3", "2/3", 0.9469], ["Cr", "1c", "2/3", "1/3", 0.2987], ["Cr", "3d", 0.1765, 0.8235, 0.7993], ["Cr", "3d", 0.5021, 0.4979, 0.1258], ["Cr", "3d", 0.8375, 0.1625, 0.4677], ["S", "1a", 0, 0, 0.3873], ["S", "1a", 0, 0, 0.8702], ["S", "1b", "1/3", "2/3", 0.2029], ["S", "1b", "1/3", "2/3", 0.7217], ["S", "1c", "2/3", "1/3", 0.0543], ["S", "1c", "2/3", "1/3", 0.5393], ["S", "3d", 0.1554, 0.8446, 0.5426], ["S", "3d", 0.1792, 0.8208, 0.0463], ["S", "3d", 0.4939, 0.5061, 0.8765], ["S", "3d", 0.5102, 0.4898, 0.3822], ["S", "3d", 0.8217, 0.1783, 0.2096], ["S", "3d", 0.8456, 0.1544, 0.7164]], "relaxed_in": "r²SCAN", "starting_structure": "a calculated one from the Materials Project"}, "values": {"mean_charges_e": {"Ga": 1.33, "Cr": 1.4, "S": -0.92}, "charges_of_unlike_sites_e": {"Cr1": 1.41, "Cr2": 1.36, "Cr3": 1.43, "Cr4": 1.4, "Cr5": 1.42, "Cr6": 1.39, "S1": -0.97, "S2": -0.95, "S3": -1.0, "S4": -0.84, "S5": -0.81, "S6": -0.94, "S7": -0.82, "S8": -0.95, "S9": -0.87, "S10": -0.98, "S11": -0.97, "S12": -0.95}, "mean_basin_volumes_Å3": {"Ga": 13.0, "Cr": 9.6, "S": 23.8}}, "ground_state": {"method": "r²SCAN", "program": "our DFT code", "energy_above_hull_meV_per_atom": 5, "magnetic_order": "ferrimagnetic", "kind_of_order_is_decided_in_this_method": false}, "notes_on_the_results": {"notes": ["The remaining notes are on the crystal's structure and ground state.", "The magnetic order is undecided, since the lowest states are too close to rank with confidence.", "The ground state's bands, in r²SCAN, touch or overlap only slightly, and that functional can close a real gap."]}, "run_times": {"this_property": ["Our DFT code, r²SCAN single point with Bader charges (40 atoms, 196 k-points, spin-polarised): 3.4 min on 16 vCPUs (AMD EPYC)."]}}